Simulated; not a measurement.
{"formula": "CoB2S4O16", "space_group": "P2_1/c", "property": "surface energy and band edges", "of": {"face": "(0 0 1)", "terminations": ["O (out of S2O2), with O at 0.16 Å, O at 0.97 Å, S2O (out of S2O2) at 1.38 Å and B at 1.71 Å beneath it as cut", "O (out of S2O2), with O at 0.16 Å, O at 0.97 Å, S2O (out of S2O2) at 1.38 Å and B at 1.71 Å beneath it as cut"]}, "method": {"name": "r²SCAN+U (U = 2.3 eV on Co) on a slab", "program": "dft"}, "notes": ["The cut isn't flat, but goes round some atoms.", "The cut breaks 3.1 B–O (1.45 Å) and 3.1 Co–O (2.10 Å) bonds per nm², for the two new faces together.", "The slab's two sides end in the same planes, but their atoms may lie differently, so its energy and stress are their means, and any pair of numbers has one for each.", "The slab is bare and stoichiometric. A learned potential (PET-OMat) chose its cut and starting positions, from which r²SCAN+U relaxed it.", "The remaining notes are on the crystal's structure and ground state.", "In our tests on oxides, the gap in r²SCAN with a U missed measured ones by 0.5 eV on average, and was about as often too wide as too narrow.", "r²SCAN+U can choose the wrong magnetic order, or give one to a crystal that really has none."], "caution": "Some of these results are doubtful; see the notes after them.", "structure": {"cell": {"a": 7.896, "b": 8.138, "c": 9.624, "beta": 118.71}, "sites": [["Co", "2a", 0, 0, 0], ["B", "4e", 0.2813, 0.0518, 0.6297], ["S", "4e", 0.0025, 0.6241, 0.1659], ["S", "4e", 0.4463, 0.15, 0.1669], ["O", "4e", -0.0001, 0.1351, 0.1865], ["O", "4e", 0.0618, 0.73, 0.6165], ["O", "4e", 0.1283, 0.0209, 0.6745], ["O", "4e", 0.2011, 0.0726, 0.4569], ["O", "4e", 0.2888, 0.034, 0.0866], ["O", "4e", 0.3701, 0.2017, 0.7184], ["O", "4e", 0.4179, 0.5818, 0.1671], ["O", "4e", 0.452, 0.6953, 0.4151]], "relaxed_in": "r²SCAN+U (U = 2.3 eV on Co)", "starting_structure": "a calculated one from the Open Quantum Materials Database", "slab": {"atoms": 92, "thickness_A": 16.9, "surface_cell": {"a": 7.9, "b": 8.14, "gamma": 90.0}}}, "values": {"mean_surface_energy_J_per_m2": null, "ionisation_energy_eV": null, "electron_affinity_eV": null}, "ground_state": {"method": "r²SCAN+U", "program": "dft", "energy_above_hull_meV_per_atom": 0, "magnetic_order": "antiferromagnetic"}, "notes_on_the_results": {"notes": ["More than 3.5 Å below the face, neighbouring atoms move 0.5 Å against each other as the slab relaxes, so it may no longer be a piece of this crystal. So its figures are unreliable, and none is given as a value.", "In the slab, the orbitals that have a U started from the crystal's own filling. The free atoms were slightly shaken. Some or all of the outer Co ions ended in another filling than the crystal's. The outer ions' other fillings weren't searched, and one may lie lower."], "on_the_method": {"known_error": "None applies, since it gives no value."}}, "run_times": {"this_property": ["The learned potential PET-OMat, first guess at the structure, which DFT may not use (46 atoms): 14 s on 4 vCPUs (Intel Xeon).", "The learned potential PET-OMat, screening and relaxations of candidate slabs, 4 runs: from 3.9 min (at most 96 atoms, 1 face) to 13 min (at most 200 atoms, 6 faces) on 16 vCPUs, summing to 33 min.", "r²SCAN+U relaxation in a fixed cell, 8 runs (spin-polarised): from 77 s (46 atoms, 36 k-points, 7 steps) to 17 min (92 atoms, 6 k-points, cell with vacuum, 20 steps) on 16 vCPUs, summing to 59 min.", "r²SCAN+U single point, 10 runs (spin-polarised): from 17 s (46 atoms, 3×3×3 k-mesh) to 4.0 min (230 atoms, 6 k-points, cell with vacuum) on 16 vCPUs, summing to 17 min.", "r²SCAN+U single point with band energies, 4 runs (spin-polarised): from 10 s (46 atoms, 12 k-points, bands at 1 k-point) to 14 min (230 atoms, 6 k-points, bands at 17 k-points, cell with vacuum) on 16 vCPUs, summing to 21 min.", "HSE06 single point with band energies (46 atoms, 12 k-points, bands at 1 k-point, spin-polarised): 83 s on 16 vCPUs (AMD EPYC).", "HSE06 single point, 2 runs (spin-polarised, cell with vacuum): 94 min (92 atoms, 4 k-points) and 3.6 h (138 atoms, 2 k-points) on 32 vCPUs.", "Together these used 199 vCPU-hours.", "These runs were for 3 cuts of its faces together."]}}